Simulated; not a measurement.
{"formula": "CuMnO3", "space_group": "P-1", "property": "lattice thermal conductivity", "of": {"temperature_K": 600}, "method": {"name": "the phonons' Boltzmann equation with three-phonon, four-phonon and isotope scattering but none by spins, and wave-like tunnelling between branches, on forces from r²SCAN+U", "program": "The DFT code, phono3py 4.13 and FourPhonon 1.3, with our own scripts for the force constants", "known_error": "In our test of r²SCAN near 300 K on 44 crystals that are bonded in three dimensions, it lay typically 13% above single crystals' measured values and 50% above polycrystals', and one in ten was off by a factor of 2. None of those was a metal or a magnet, or held hydrogen."}, "notes": ["The crystal is taken as perfectly ordered, and any mixing of its elements on one kind of site, as in a solid solution, would usually lower the conductivity, and greatly if their masses differ widely.", "The conductivity is a mean over directions, for the perfect lattice as it is at 0 K, whether or not that survives to this temperature.", "The force constants were fitted to the forces in 70 randomly displaced supercells, without the long-range forces of Born charges, for which the crystal's gap in r²SCAN+U is too narrow.", "The forces are those of the ferrimagnetic state that was calculated, at 0 K. Heat that the spins carry is left out, and so is their scattering of phonons. That scattering would lower the lattice's part, above all where the spins are disordered. In our test at 300 K, MnF₂, MnO and MnTe, and NiO and Fe₂O₃ with a U, came out at 0.7 to 1.4 times their measured conductivities, but Cr₂O₃ at 3.4 times.", "The strongest bonds set the cubic forces' share, which says little of a loosely held atom.", "The carriers' medians are weighted by the heat that each mode carries, and that of the free path needn't be the product of the other two. These medians follow whichever modes still carry the heat, so more scattering can raise them.", "Branches are counted from the lowest at each wavevector.", "The phonons' mesh has 891 wavevectors, and a listed mode's share of the heat is that of all its equivalent wavevectors together. The modes nearest Γ also stand for the longer waves that the mesh misses, so their shares, and those of the lowest frequencies, depend on the mesh.", "Tunnelling between branches is in the conductivity, and is left out of the shares of the heat and of the medians.", "An element's sites are numbered in the order in which the structure lists them.", "The heat capacity and the diffusivity too are the vibrations' alone.", "Wavevectors q are in the reciprocal axes of the conventional cell.", "The remaining notes are on the crystal's structure and ground state.", "r²SCAN binds monovalent Cu in oxides too weakly against divalent Cu and the metal, by about 0.1 eV for each Cu atom in our test against measurement. So it makes Cu₂O unstable against CuO and Cu, though the real one is stable.", "r²SCAN+U can choose the wrong magnetic order, or give one to a crystal that really has none."], "caution": "The crystal's structure or ground state is in some doubt; see the notes after the results.", "structure": {"cell": {"a": 4.806, "b": 4.93, "c": 5.175, "alpha": 65.58, "beta": 88.4, "gamma": 62.39}, "sites": [["Cu", "2i", 0.141, 0.2243, 0.4364], ["Mn", "2i", 0.3421, 0.8131, 0.0248], ["O", "2i", 0.0477, 0.002, 0.2417], ["O", "2i", 0.2947, 0.255, 0.7754], ["O", "2i", 0.4185, 0.3628, 0.2213]], "relaxed_in": "r²SCAN+U (U = 1.7 eV on Mn)", "starting_structure": "a calculated one from the Materials Project"}, "values": {"conductivity_W_per_m_K": 6.5, "conductivity_by_axis_W_per_m_K": {"a": 7.4, "b": 7.2, "c": 6.7}, "principal_conductivities_W_per_m_K": [4.5, 7.4, 7.7], "isotopically_pure_conductivity_W_per_m_K": 6.5, "conductivity_in_100_nm_grains_W_per_m_K": 4.8, "conductivity_by_axis_within_one_100_nm_grain_W_per_m_K": {"a": 5.4, "b": 5.3, "c": 4.9}, "frequency_below_which_heat_is_carried_in_100_nm_grains_cm-1": {"50%": 104, "90%": 289}, "percent_of_heat_by_the_lowest_three_branches_in_100_nm_grains": 68, "lattice_thermal_diffusivity_mm2_per_s": 1.7, "isochoric_heat_capacity_MJ_per_m3_K": 3.93, "heat_carriers": {"median_free_path_nm": 24, "median_speed_km_per_s": 3.7, "median_lifetime_ps": 5.4, "percent_of_heat_capacity_that_carries_half_the_heat": 0.68}, "frequency_below_which_heat_is_carried_cm-1": {"50%": 82, "90%": 246}, "percent_of_heat_by_frequency_cm-1": {"0 to 50": 19, "50 to 100": 41, "100 to 150": 17, "150 to 200": 9, "200 to 250": 5, "250 to 300": 3, "300 to 350": 2, "over 350": 5}, "percent_of_heat_by_branch": {"1": 22, "2": 29, "3": 25, "4": 3, "5": 4, "6": 3, "7 to 30": 14}, "modes_that_carry_the_most_heat": [{"branch": 3, "at": "q = (1/11, 1/9, 0)", "equivalent_wavevectors": 2, "frequency_cm-1": 68, "speed_km_per_s": 7.8, "lifetime_ps": 18, "percent_of_heat": 3.2}, {"branch": 3, "at": "q = (0, 0, 1/9)", "equivalent_wavevectors": 2, "frequency_cm-1": 58, "speed_km_per_s": 7.3, "lifetime_ps": 18, "percent_of_heat": 2.8}, {"branch": 3, "at": "q = (1/11, 0, 0)", "equivalent_wavevectors": 2, "frequency_cm-1": 51, "speed_km_per_s": 6.9, "lifetime_ps": 20, "percent_of_heat": 2.5}, {"branch": 3, "at": "q = (0, 1/9, 1/9)", "equivalent_wavevectors": 2, "frequency_cm-1": 67, "speed_km_per_s": 7.1, "lifetime_ps": 15, "percent_of_heat": 2.2}, {"branch": 2, "at": "q = (1/11, 1/9, 1/9)", "equivalent_wavevectors": 2, "frequency_cm-1": 42, "speed_km_per_s": 4.3, "lifetime_ps": 40, "percent_of_heat": 2.0}, {"branch": 1, "at": "q = (1/11, 0, −1/9)", "equivalent_wavevectors": 2, "frequency_cm-1": 38, "speed_km_per_s": 4.2, "lifetime_ps": 37, "percent_of_heat": 1.8}, {"branch": 2, "at": "q = (1/11, 0, 0)", "equivalent_wavevectors": 2, "frequency_cm-1": 30, "speed_km_per_s": 4.2, "lifetime_ps": 37, "percent_of_heat": 1.7}, {"branch": 2, "at": "q = (0, 1/9, 0)", "equivalent_wavevectors": 2, "frequency_cm-1": 40, "speed_km_per_s": 4.1, "lifetime_ps": 32, "percent_of_heat": 1.5}], "heat_capacity_weighted_anharmonic_linewidth_percent_of_frequency": 2.5, "cubic_forces_at_classical_thermal_displacements_percent_of_harmonic": 20, "four_phonon_percent_of_heat_carrying_phonons_scattering": 12, "tunnelling_percent_of_conductivity": 7}, "ground_state": {"method": "r²SCAN+U", "program": "dft", "energy_above_hull_meV_per_atom": 11, "magnetic_order": "ferrimagnetic"}, "notes_on_the_results": {"notes": ["The direction of the lowest principal value lies 36° from the normal to a and c.", "The conductivity would be 14% higher without four-phonon scattering, and 1% lower in the relaxation-time approximation.", "Our own correction for the longest sound waves, which phono3py's mesh samples poorly, gives 13% of the conductivity.", "The grains' walls are taken to scatter every phonon. The conductivity in grains includes 0.46 W/(m K) of tunnelling, which was calculated again with the walls' scattering added to the modes' widths. The values by axis within one grain include tunnelling.", "Tunnelling isn't calculated again for the mean values without four-phonon scattering and with one isotope of each element, but is held at 0.46 W/(m K).", "By the fitted force constants, the lowest optical mode at Γ is 145 cm⁻¹, with 93% of its kinetic energy on Cu; and the lowest mode of the waves that double the cell, at q = (0, 0, 1/2), is 80 cm⁻¹, with 53% of its kinetic energy on Mn and 39% on O (15% on O3 and 13% on O2). A mode can be low because its atoms are heavy, so these shares needn't show which atom is held most loosely.", "A separate calculation of its harmonic spectrum, by frozen waves, found no imaginary mode at its own wavevectors.", "The remaining notes are on the crystal's structure and ground state.", "The crystal's relaxation began in space group R-3 with 10 atoms in the primitive cell, and didn't keep that symmetry.", "The gap depends on the magnetic order: on the k-points of the final runs in r²SCAN+U, an order with opposed spins at +17.7 meV per Cu or Mn atom has a gap about 0.5 eV wider than the given order's.", "The crystal has moments on Cu, which has no U, and in our tests on such compounds so narrow a gap in r²SCAN+U was typically a seventh of HSE06's."]}, "run_times": {"this_property": ["Drawing of randomly displaced supercells: 3 s on 4 vCPUs (AMD EPYC).", "r²SCAN+U single point, 74 runs (spin-polarised): from 59 s (60 atoms, 25 k-points) to 8.5 min (100 atoms, 4×4×4 k-mesh) on 16 vCPUs (AMD EPYC), summing to 3.3 h.", "phono3py and FourPhonon, phonon Boltzmann transport with three-phonon scattering and randomly sampled four-phonon processes, after a fit of force constants to given forces (10 atoms, 891 three-phonon q-points): 7.0 min on 16 vCPUs (Intel Xeon).", "Together these used 54 vCPU-hours."]}}